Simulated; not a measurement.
{"formula": "CoNiSi4", "space_group": "P4/mmm", "property": "barrier to an atom's migration", "of": {"atom": "Si", "mechanism": "interstitial", "path": "the easiest that leads in all three directions"}, "method": {"name": "r²SCAN in a supercell, on paths from nudged elastic bands in the learned potential PET-MAD", "program": "The DFT code, with UPET 0.3.1 and ASE 3.30 for the paths"}, "notes": ["The barrier is the least energy, above the lowest form of one isolated interstitial, at which the hops that were found join into one network in three directions. The energy to make the interstitial, its binding to other defects, and zero-point motion are left out.", "The supercell has 48 atoms and repeats every 9.2 Å, with the crystal's lattice held. The interstitial is neutral, since the crystal is a metal.", "The potential's own values, the hops' lengths and the size corrections come from structures that the learned potential PET-MAD relaxed and DFT didn't. The potential was trained on r²SCAN.", "Each energy has its own size correction, for the strain between the defect and its periodic copies, which the potential finds in a cell of 288 atoms.", "DFT starts each form from the potential's structure, and can relax it into another, so two forms with one energy in DFT may have become the same.", "Fixed settings of the search for hops, unless a run says otherwise: BFGS relaxes the defect's forms to 0.015 eV/Å or for 150 steps, whichever comes first. A band starts with 5 to 9 images between its ends, and has springs of 1 eV/Å² and the improved tangent. FIRE moves it to 0.3 eV/Å or for 25 steps, and then, with its top image climbing and looser limits for the others, to 0.04 eV/Å or for 80 steps. A band that passes a resting place is split there. A top image that hasn't settled is then moved on its own, by BFGS. A hop is given up if its ends relax to other places, if over 0.12 eV/Å is left on its top image, or if an atom jumps over 2.2 Å between images. In a larger cell BFGS relaxes each form and saddle to 0.01 eV/Å or for 110 steps, with a saddle kept from moving along its band. Any band still running 120 minutes into the search is stopped, and so is any relaxation at 180 minutes.", "Fixed settings of DFT's correction of a hop: it takes up to 10 quasi-Newton steps, which start from the potential's force constants and move no atom over 0.2 Å. They end once the next is predicted to change the energy by under 0.02 eV, or 0.06 after the last that is allowed, and that change is added. A saddle whose first forces reach 0.15 eV/Å (rms) is also tested by a step off it, if any step is left."], "caution": "Some of these results are doubtful; see the notes after them.", "structure": {"cell": {"a": 3.773, "c": 5.33}, "sites": [["Co", "1a", 0, 0, 0], ["Ni", "1d", 0.5, 0.5, 0.5], ["Si", "4i", 0, 0.5, 0.2458]], "relaxed_in": "r²SCAN", "starting_structure": "an ordered model of a disordered alloy, made by putting other elements into a structure from the Materials Project or the Crystallography Open Database and relaxing it with the learned potential PET-OMat"}, "values": {"barrier_in_all_three_directions_eV": 1.43, "hops_calculated_in_DFT": [{"between": "form B and form A", "atoms_move_by_Å": [2.22, 2.08], "saddle_above_the_lowest_form_eV": 1.43}], "energy_above_the_lowest_form_eV": {"form B": 0.0, "form A": 0.01}, "neighbours_of_the_atom_that_moves_farthest": {"at_the_limiting_saddle": "3 Si at 2.08 to 2.29 Å and 2 Ni at 2.13 to 2.33 Å", "nearest_other_atom_there": "Co at 2.30 Å"}, "size_correction_in_the_barrier_eV": 0.08, "by_the_learned_potential_alone": {"barrier_in_all_three_directions_eV": 1.3, "energies_along_the_limiting_hop_without_size_correction_eV": [0.13, 0.38, 0.98, 1.2, 1.09, 0.44, 0.0], "limiting_hop_bows_by_Å": 0.2}}, "ground_state": {"method": "r²SCAN", "program": "dft", "energy_above_hull_meV_per_atom": 0, "magnetic_order": "none"}, "notes_on_the_results": {"notes": ["As the potential relaxes it, without DFT, the interstitial can rest in several forms. Form A is at (0.49, 0.50, 0.02), with 8 Si at 2.33 to 2.53 Å, 2 Ni at 2.46 to 2.83 Å and 4 Co at 2.48 to 2.79 Å. Form B, which is 0.15 eV higher, is at (0.00, 0.03, 0.49), with 8 Si at 2.32 to 2.58 Å, 3 Ni at 2.45 to 2.85 Å and 2 Co at 2.48 to 2.82 Å.", "As the potential relaxes it, form A has equivalent places 0.4 Å apart, which the search counts as one. No saddle was sought for the step between them, so if the path needs that step, the barrier may be higher.", "On the potential's interstitial and saddle, r²SCAN found forces of 0.17 eV/Å (rms). Relaxing them in r²SCAN moved atoms by up to 0.18 Å. That took 1 step for the interstitial and 2 steps for the saddle.", "The easiest path, which crosses the crystal in the ab plane, takes 1.36 eV, by a calculation that rests partly on structures which only the potential relaxed.", "In the supercell the potential has 1.00 eV for the saddle that limits its own easiest path, and on the same structures, with no atom moved, a second potential, PET-OMat, has 1.13 eV.", "The search follows a limited number of forms and hops, and can miss a lower path. Of 5 candidate hops, 3 were followed to a saddle."]}, "run_times": {"this_property": ["The learned potential PET-MAD, relaxations and nudged elastic bands for an interstitial's hops (49 atoms, at least 3 paths, minima and saddles relaxed again with 289 atoms): 1.8 min on 16 vCPUs (Intel Xeon).", "The learned potential PET-MAD, finite-difference Hessian to precondition DFT's steps, 3 runs (49 atoms): 34 to 52 s each on 4 vCPUs (AMD EPYC), summing to 2.0 min.", "r²SCAN single point, 9 runs (49 atoms, 96 k-points): 47 to 88 s each on 16 vCPUs (AMD EPYC), summing to 10 min.", "Together these used 3.3 vCPU-hours."]}}